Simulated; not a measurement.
{"property": "hyperfine couplings of a paramagnetic defect, as ESR and ENDOR would see them", "host": "wurtzite GaN", "formula": "GaN", "defect": "an interstitial Fe", "symbol": "Fe_i", "charge": 3, "spin_S": "5/2", "method": "Every coupling is calculated by DFT, and not measured, in the plane-wave PAW program VASP 6.6.1 (a patched build), with the tensors as in Szász, Hornos, Marsman and Gali (Phys. Rev. B 88, 075202). Each is under its method's name: the screened hybrid HSE06; DD-PBE0, an unscreened hybrid with a share of 1/ε∞ = 0.184 of exact exchange (with ε∞ from r²SCAN in our DFT code); the meta-GGA r²SCAN; or the GGA PBEsol. With less exact exchange a trapped carrier tends to spread further. The cell has 156 sites, on r²SCAN's lattice from our DFT code, with the Γ point alone, a cutoff of 405 eV and the PAW files Fe_pv, Ga_d_GW and N. The starting structure and the spin came from an earlier search over sites, shapes and spins, in r²SCAN and HSE06 in our DFT code. HSE06 relaxed it at that spin, aiming at forces under 0.05 eV/Å. Each method was then made self-consistent at that one structure and spin, from HSE06's orbitals. To show the one k-point's error, which is probably smaller in the hybrids, PBEsol was also run on a 2×2×2 Monkhorst–Pack mesh. The contact term includes VASP's perturbative term for the core's polarisation at Fe and N, which VASP finds with a GGA's potential in every method. It leaves out the frozen core's polarisation at Ga. No zero-field splitting is given, since this method can't give one for spins on heavier atoms or on separate anions. The calculation is scalar-relativistic, with no spin–orbit coupling, and so has no g shift and no orbital term. It has no vibrations either. Nuclear spins, moments and abundances are from EasySpin's table, after Stone (IAEA INDC(NDS)-0658 and 0650).", "lab_check": "For transition-metal guests' own nuclei, the method missed its check against 28 measured couplings: HSE06's median error in a coupling's size was 39%, with 8 within 30%. DD-PBE0's was 39%, r²SCAN's 51% and PBEsol's 48%. Even the 16 d³ and d⁵ ions of V to Fe, which have little orbital moment, were all too small in size in HSE06, by 30 to 57%. The 5 d⁷ and d⁸ ions of Co, Ni and Cu, whose orbital term is left out, were all too large, by 15 to 216%. For nuclei other than transition-metal guests' own, the method passed its check against 73 measured couplings of 45 centres: HSE06's median error in a coupling's size was 7%, with 65 within 30%. DD-PBE0's was 7%, r²SCAN's 10% and PBEsol's 19%. HSE06's median error in 16 measured quadrupole couplings' sizes was 8%, and 58 of 71 centres had the point group of their source's model. Signs weren't checked, and many of the measured values were read from abstracts or from others' tables. Another 8 measured centres have no finished calculation.", "known_error": "In tests in HSE06 on a few centres, the largest coupling of the atom with the most spin changed by up to 7% in a cell twice as large (5 centres, in SiC, AlN, Si₃N₄ and HfO₂), by up to 3% with a higher cutoff and finer grids (9 centres), and by under 1% when relaxed further (10). In the first two of those tests, weaker couplings changed by up to 11% and 6%. All of those were at the Γ point. For five more centres in smaller cells of InGaZnO₄, In₂O₃ and ZnO, three of them at a mean-value point, the higher cutoff and finer grids changed none by over 4%. In narrower gaps the spin reaches further, and the errors are larger: for Se⁺ in Si, in PBEsol, 512 sites on a mesh changed the nearest Si's coupling by about 20%, and a weaker one by over a factor of two. Each PAW file was tested on a few small radicals or free ions, against all-electron X2C in PySCF in the same functional, with the coupling's operator by our own code. Each isotope below has VASP's error in a for the worst test with s-like spin, and for the worst with pure p or d spin, whose a comes from polarisation alone, where there was such a test. Those errors are percentages of the all-electron HSE06 value, and a positive one lies on the side away from zero. With p or d spin, much of r²SCAN's and PBEsol's difference from HSE06 in a is this error in the core's treatment, so b and the atoms' spins compare the functionals more fairly. The field gradients weren't tested in that way. Quadrupole couplings of B, Zn, Ga, Ge and In may be somewhat off. Searching 47 defects again, with three times the random moves, found a state that was over 0.1 eV lower at 5 of their 154 stable charges (3%), all in oxides.", "definitions": "Couplings are for H = S·A·I, with the state's whole spin S, and include the sign of the isotope's magnetic moment. The isotropic part a is the contact term. The axial part b is half of the dipolar principal value of largest size, so an axial tensor has a + 2b along its axis and a − b across it. At g = 2, 28.0 MHz splits a line by 1 mT. Vzz is the electric field gradient's principal value of largest size, and η is |Vxx − Vyy|/|Vzz|. In the methods other than HSE06, b and Vzz are from the principal values whose axes lie nearest to HSE06's. An atom's spin is the net spin, in electrons, of all the space that is nearer to it than to any other atom, so a vacancy's is shared among its neighbours. The parts by angular momentum are those within its PAW sphere, which misses much of a diffuse orbital and can take in some of a neighbour's. Places are in Å from the defect's middle. They and the axes are in the Cartesian frame of the primitive cell below. A small v is a vacancy.", "notes": ["Spin lies in the d shell of Fe. Except in high-spin d⁵ and octahedral d³, the missing orbital term can change its couplings by up to a factor of three, or even their sign."], "structure_in_HSE06": {"in_words": "One Fe lies between the sites, with 5 N at 1.94 to 2.52 Å and 6 Ga at 2.43 to 2.54 Å.", "atoms_as_element_x_y_z_spin": ["Fe 0.00 0.00 0.00 3.83", "N -1.54 0.89 0.78 0.24", "N 1.54 0.89 0.78 0.24", "N 0.00 -1.78 0.77 0.24", "Ga -1.74 1.01 -1.36 -0.01", "Ga 1.75 1.00 -1.36 -0.01", "Ga 0.00 -2.02 -1.36 -0.01", "N -1.56 -0.90 -1.76 0.07", "N 0.00 1.81 -1.76 0.07", "N 1.57 -0.91 -1.76 0.07", "Ga 1.73 -1.00 1.57 0.00", "Ga -1.73 -1.00 1.57 0.00", "Ga 0.00 2.00 1.57 0.00"]}, "spin_on_all_atoms_by_element": {"HSE06": {"Fe": 3.83, "Ga": 0.04, "N": 1.13}, "DD-PBE0": {"Fe": 3.75, "Ga": 0.06, "N": 1.19}, "r²SCAN": {"Fe": 3.66, "Ga": 0.06, "N": 1.27}, "PBEsol": {"Fe": 3.46, "Ga": 0.14, "N": 1.4}, "PBEsol on the mesh": {"Fe": 3.46, "Ga": 0.14, "N": 1.39}}, "isotopes": {"⁵⁷Fe": {"I": "1/2", "γ/2π_MHz/T": 1.379, "natural_abundance_percent": 2.119, "tests_on_radicals": {"with pure d spin": {"all_electron_a_in_HSE06_MHz": -40.0, "VASP's_error_percent": {"HSE06": -3, "r²SCAN": 23, "PBEsol": 2}}}}, "⁶⁹Ga": {"I": "3/2", "γ/2π_MHz/T": 10.248, "Q_barn": 0.171, "natural_abundance_percent": 60.108, "tests_on_radicals": {"with s-like spin": {"all_electron_a_in_HSE06_MHz": 1783, "VASP's_error_percent": {"HSE06": -1, "r²SCAN": -3, "PBEsol": 0}}, "with pure p spin": {"all_electron_a_in_HSE06_MHz": -310, "VASP's_error_percent": {"HSE06": 22, "r²SCAN": 31, "PBEsol": 5}}, "VASP's_error_in_b_in_HSE06_percent": -2}}, "¹⁴N": {"I": "1", "γ/2π_MHz/T": 3.078, "Q_barn": 0.02044, "natural_abundance_percent": 99.632, "tests_on_radicals": {"with s-like spin": {"all_electron_a_in_HSE06_MHz": 127, "VASP's_error_percent": {"HSE06": 2, "r²SCAN": 13, "PBEsol": 5}}, "with pure p spin": {"all_electron_a_in_HSE06_MHz": 26.2, "VASP's_error_percent": {"HSE06": 6, "r²SCAN": 67, "PBEsol": 22}}, "VASP's_error_in_b_in_HSE06_percent": 3}}}, "about_the_shells": "No symmetry was imposed on the runs. The approximate point group has those of the crystal's operations that keep the nearby atoms within 0.07 Å (0.2 Å in a flexible network, if its bonds match), and the main spins and their couplings within 15%, in HSE06 or on a mesh if one was run. Spins and tensors are averaged over it, since the supercell and its k-point often have less symmetry than the defect. Where they split like nuclei by more than that, the group found is too low. A shell is the nuclei of one element that lie about as far from the defect's middle and whose principal values match within about 5% of the largest, by symmetry or by chance. Its values are their mean, and its place, neighbours and axis are those of one of them. Only the defect's own atoms, those with the most spin and the most strongly coupled are given, and none that lies nearly as close to the defect's image in the next cell. The values are for one frozen structure, whose spin can be gathered on fewer atoms than ESR finds. A real centre that hops or tunnels between like distortions shows their average, and one on another of the host's sites may differ.", "approximate_point_group": "C3v", "shells": [{"nucleus": "⁵⁷Fe", "count": 1, "role": "the defect's own and the one with the most spin in HSE06", "place_Å": "0.00 0.00 0.00", "neighbours": "3 N at 1.94 Å and 6 Ga at 2.43 to 2.54 Å", "spin_on_each_atom": {"HSE06": 3.83, "DD-PBE0": 3.75, "r²SCAN": 3.664, "PBEsol": 3.457, "PBEsol on the mesh": 3.465}, "spin_in_its_sphere_in_HSE06": {"s": 0.016, "p": 0.044, "d": 3.727}, "isotropic_a_MHz": {"HSE06": -14.0, "DD-PBE0": -13.1, "r²SCAN": -9.26, "PBEsol": -9.99, "PBEsol on the mesh": -9.95}, "core's_part_of_a_in_HSE06_MHz": -25.3, "axial_b_MHz": {"HSE06": -0.46, "DD-PBE0": -0.49, "r²SCAN": -0.57, "PBEsol": -0.63, "PBEsol on the mesh": -0.57}, "principal_values_in_HSE06_MHz": [-14.9, -13.5, -13.5], "axis_of_b_in_HSE06": "0.00 0.00 1.00"}, {"nucleus": "⁶⁹Ga", "count": 3, "place_Å": "-1.74 1.01 -1.36", "from_the_nearest_atom_with_the_most_spin_Å": 2.43, "neighbours": "4 N at 1.84 to 2.15 Å and 1 Fe at 2.43 Å", "spin_on_each_atom": {"HSE06": -0.006, "DD-PBE0": -0.004, "r²SCAN": -0.004, "PBEsol": 0.004, "PBEsol on the mesh": 0.004}, "spin_in_its_sphere_in_HSE06": {"s": -0.006, "p": -0.008, "d": 0.007}, "isotropic_a_MHz": {"HSE06": -20.3, "DD-PBE0": -19.7, "r²SCAN": -19.7, "PBEsol": -16.1, "PBEsol on the mesh": -16.0}, "axial_b_MHz": {"HSE06": -0.46, "DD-PBE0": -0.5, "r²SCAN": -0.54, "PBEsol": -0.7, "PBEsol on the mesh": -0.71}, "principal_values_in_HSE06_MHz": [-21.2, -20.3, -19.5], "quadrupole_coupling_eQVzz/h_MHz": {"HSE06": -54.1, "DD-PBE0": -53.6, "r²SCAN": -52.8, "PBEsol": -51.6, "PBEsol on the mesh": -51.7}, "η_in_HSE06": 0.85}, {"nucleus": "⁶⁹Ga", "count": 3, "place_Å": "-3.22 1.86 1.45", "from_the_nearest_atom_with_the_most_spin_Å": 3.99, "neighbours": "4 N at 1.93 to 2.05 Å", "spin_on_each_atom": {"HSE06": 0.016, "DD-PBE0": 0.017, "r²SCAN": 0.018, "PBEsol": 0.021, "PBEsol on the mesh": 0.021}, "spin_in_its_sphere_in_HSE06": {"s": 0.003, "p": 0.01, "d": 0.004}, "isotropic_a_MHz": {"HSE06": 9.46, "DD-PBE0": 10.4, "r²SCAN": 12.8, "PBEsol": 15.7, "PBEsol on the mesh": 15.3}, "axial_b_MHz": {"HSE06": 1.92, "DD-PBE0": 2.0, "r²SCAN": 2.09, "PBEsol": 2.15, "PBEsol on the mesh": 2.17}, "principal_values_in_HSE06_MHz": [13.3, 7.54, 7.53], "axis_of_b_in_HSE06": "0.82 -0.47 -0.31", "quadrupole_coupling_eQVzz/h_MHz": {"HSE06": 34.1, "DD-PBE0": 33.7, "r²SCAN": 32.4, "PBEsol": 31.7, "PBEsol on the mesh": 31.8}, "η_in_HSE06": 0.11}, {"nucleus": "⁶⁹Ga", "count": 3, "place_Å": "1.73 -1.00 1.57", "from_the_nearest_atom_with_the_most_spin_Å": 2.54, "neighbours": "4 N at 1.88 to 2.06 Å and 1 Fe at 2.54 Å", "spin_on_each_atom": {"HSE06": -0.005, "DD-PBE0": -0.003, "r²SCAN": -0.003, "PBEsol": 0.006, "PBEsol on the mesh": 0.006}, "spin_in_its_sphere_in_HSE06": {"s": -0.002, "p": -0.009, "d": 0.008}, "isotropic_a_MHz": {"HSE06": -7.46, "DD-PBE0": -6.69, "r²SCAN": -8.31, "PBEsol": -3.33, "PBEsol on the mesh": -3.06}, "axial_b_MHz": {"HSE06": -0.52, "DD-PBE0": -0.58, "r²SCAN": -0.54, "PBEsol": -0.76, "PBEsol on the mesh": -0.76}, "principal_values_in_HSE06_MHz": [-8.51, -6.98, -6.89], "axis_of_b_in_HSE06": "-0.55 0.32 0.77", "quadrupole_coupling_eQVzz/h_MHz": {"HSE06": -43.6, "DD-PBE0": -43.1, "r²SCAN": -41.9, "PBEsol": -41.1, "PBEsol on the mesh": -41.1}, "η_in_HSE06": 0.91}, {"nucleus": "¹⁴N", "count": 3, "place_Å": "-1.54 0.89 0.78", "from_the_nearest_atom_with_the_most_spin_Å": 1.94, "neighbours": "1 Fe at 1.94 Å and 4 Ga at 2.05 to 2.15 Å", "spin_on_each_atom": {"HSE06": 0.243, "DD-PBE0": 0.252, "r²SCAN": 0.259, "PBEsol": 0.269, "PBEsol on the mesh": 0.269}, "spin_in_its_sphere_in_HSE06": {"s": 0.012, "p": 0.164}, "isotropic_a_MHz": {"HSE06": 5.46, "DD-PBE0": 5.25, "r²SCAN": 7.06, "PBEsol": 4.69, "PBEsol on the mesh": 4.74}, "core's_part_of_a_in_HSE06_MHz": -2.52, "axial_b_MHz": {"HSE06": -0.26, "DD-PBE0": -0.26, "r²SCAN": -0.26, "PBEsol": -0.2, "PBEsol on the mesh": -0.21}, "principal_values_in_HSE06_MHz": [5.94, 5.5, 4.93], "quadrupole_coupling_eQVzz/h_MHz": {"HSE06": 0.24, "DD-PBE0": 0.24, "r²SCAN": 0.24, "PBEsol": 0.23, "PBEsol on the mesh": 0.22}, "η_in_HSE06": 0.12}, {"nucleus": "¹⁴N", "count": 3, "place_Å": "1.57 -0.91 -1.76", "from_the_nearest_atom_with_the_most_spin_Å": 2.53, "neighbours": "4 Ga at 1.96 to 2.02 Å", "spin_on_each_atom": {"HSE06": 0.075, "DD-PBE0": 0.078, "r²SCAN": 0.082, "PBEsol": 0.088, "PBEsol on the mesh": 0.088}, "spin_in_its_sphere_in_HSE06": {"s": 0.005, "p": 0.055}, "isotropic_a_MHz": {"HSE06": 2.64, "DD-PBE0": 2.69, "r²SCAN": 3.44, "PBEsol": 3.09, "PBEsol on the mesh": 3.08}, "core's_part_of_a_in_HSE06_MHz": -0.8, "axial_b_MHz": {"HSE06": 1.04, "DD-PBE0": 1.06, "r²SCAN": 1.09, "PBEsol": 1.06, "PBEsol on the mesh": 1.06}, "principal_values_in_HSE06_MHz": [4.72, 1.62, 1.58], "axis_of_b_in_HSE06": "-0.63 0.37 0.68", "quadrupole_coupling_eQVzz/h_MHz": {"HSE06": -0.83, "DD-PBE0": -0.82, "r²SCAN": -0.8, "PBEsol": -0.75, "PBEsol on the mesh": -0.75}, "η_in_HSE06": 0.17}, {"nucleus": "⁶⁹Ga", "count": 3, "place_Å": "3.20 -1.85 -1.14", "from_the_nearest_atom_with_the_most_spin_Å": 3.87, "neighbours": "4 N at 1.93 to 1.99 Å", "spin_on_each_atom": {"HSE06": 0.001, "DD-PBE0": 0.002, "r²SCAN": 0.001, "PBEsol": 0.002, "PBEsol on the mesh": 0.002}, "spin_in_its_sphere_in_HSE06": {"s": -0.001, "p": 0.001, "d": 0.001}, "isotropic_a_MHz": {"HSE06": -2.37, "DD-PBE0": -2.39, "r²SCAN": -2.94, "PBEsol": -2.24, "PBEsol on the mesh": -2.21}, "axial_b_MHz": {"HSE06": 0.32, "DD-PBE0": 0.34, "r²SCAN": 0.33, "PBEsol": 0.37, "PBEsol on the mesh": 0.37}, "principal_values_in_HSE06_MHz": [-2.88, -2.5, -1.72], "axis_of_b_in_HSE06": "0.86 -0.50 0.12", "quadrupole_coupling_eQVzz/h_MHz": {"HSE06": 12.8, "DD-PBE0": 12.6, "r²SCAN": 12.1, "PBEsol": 11.6, "PBEsol on the mesh": 11.6}, "η_in_HSE06": 0.65}, {"nucleus": "⁶⁹Ga", "count": 3, "place_Å": "1.60 -0.92 -3.79", "from_the_nearest_atom_with_the_most_spin_Å": 4.21, "neighbours": "4 N at 1.93 to 2.02 Å", "spin_on_each_atom": {"HSE06": 0.005, "DD-PBE0": 0.006, "r²SCAN": 0.006, "PBEsol": 0.008, "PBEsol on the mesh": 0.008}, "spin_in_its_sphere_in_HSE06": {"p": 0.004, "d": 0.001}, "isotropic_a_MHz": {"HSE06": 0.78, "DD-PBE0": 1.05, "r²SCAN": 1.36, "PBEsol": 2.85, "PBEsol on the mesh": 2.89}, "axial_b_MHz": {"HSE06": 0.73, "DD-PBE0": 0.78, "r²SCAN": 0.8, "PBEsol": 0.93, "PBEsol on the mesh": 0.92}, "principal_values_in_HSE06_MHz": [2.25, 0.12, -0.04], "axis_of_b_in_HSE06": "-0.04 0.02 1.00", "quadrupole_coupling_eQVzz/h_MHz": {"HSE06": 23.2, "DD-PBE0": 22.9, "r²SCAN": 22.2, "PBEsol": 21.5, "PBEsol on the mesh": 21.6}, "η_in_HSE06": 0.13}], "agreement_between_methods": {"about": "Each is against HSE06. The overlap is 1 − Σ|s − s′|/Σ(|s| + |s′|) over all atoms, and is 1 where their spins are the same. The counts and the mean are over the shells above that have a principal value of 5 MHz or more in HSE06, and the mean is of the changes' sizes, in the principal value whose axis lies nearest to that of HSE06's largest.", "DD-PBE0": {"overlap_of_the_atoms'_spins": 0.98, "shells_with_the_same_sign_of_a": "5 of 5", "same_strongest_shell": true, "mean_change_in_the_largest_principal_value_percent": 6}, "r²SCAN": {"overlap_of_the_atoms'_spins": 0.97, "shells_with_the_same_sign_of_a": "5 of 5", "same_strongest_shell": true, "mean_change_in_the_largest_principal_value_percent": 19}, "PBEsol": {"overlap_of_the_atoms'_spins": 0.93, "shells_with_the_same_sign_of_a": "5 of 5", "same_strongest_shell": false, "mean_change_in_the_largest_principal_value_percent": 30}}, "host_crystal": {"space_group": "P6_3mc", "primitive_cell_Å": ["3.1839 0.0000 0.0000", "-1.5920 2.7574 0.0000", "0.0000 0.0000 5.1846"], "supercell_matrix": [[3, -1, 1], [-2, -3, 2], [1, -2, -2]], "nearest_image_Å": 12.6}, "run_times": ["a rough start in PBEsol or PBEsol+U, an HSE06 relaxation, and the couplings in HSE06 and then in the three other methods, and in PBEsol on a mesh, in VASP (157 atoms): 8,341 s on 32 vCPUs (AMD EPYC)."]}